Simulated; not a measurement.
{"step": "Al(CH3CH(CH2)CH3)(iPr-amd)* → Al(CH3CH(CH2)CH3)* + iPr-amd*", "abbreviations": {"CH3CH(CH2)CH3": "isobutyl, C4H9", "iPr-amd": "N,N'-diisopropylacetamidinate, C8H17N2"}, "face": "η₂-CuAl(001)", "about": "Part of a network of reactions for the thermal atomic layer deposition of CuAl on itself. The slab was cut from the crystal at rev-vdW-DF2's lattice (a = 12.064, b = 4.085, c = 6.914 Å), and is 11.3 Å thick, with its lowest 70% of atoms held and Al and Cu outermost. That cell is monoclinic, with β = 124.9°. In rev-vdW-DF2 it had the lowest surface energy of 43 endings of 6 low-index faces that aren't polar, each in its smallest cell, at chemical potentials midway between those of the film's equilibria with its two neighbouring solids. In rev-vdW-DF2's tests of this slab with Cl, CO and an adatom, a finer k-mesh than the energies' moved an energy of adsorption by up to 0.02 eV (1.6%), a wider cell (where the site was the same) by 0.01 eV (1.1%), and more held layers by 0.05 eV (3.6%), where the percentages are of those energies' mean size. The film is taken to be this form of the crystal, though it may grow in another, or be amorphous.", "method": "Plane-wave PAW DFT in our DFT code. rev-vdW-DF2 made the structures and vibrations, from starts that learned potentials proposed, and r²SCAN+rVV10, optB88-vdW and RPBE are single points on those structures. optB88-vdW is close kin to rev-vdW-DF2, so their agreement shows little, and RPBE has no dispersion, so it binds large fragments too weakly. A star marks what is adsorbed. Each fragment is alone in its cell on a clean face, where a film that grows is crowded and rough. Energies are electronic, with no zero-point energy unless they say so. The slab is Al72Cu66, with its lowest 96 atoms held, in a cell of 1.48 nm² by 30 Å, with a dipole correction. Its k-mesh is 2×2 shifted for structures and 3×3 shifted for energies, which are extrapolated from a Gaussian smearing of 0.2 eV. Each energy had a search for lower electronic states. rev-vdW-DF2's also tested for a magnet, and the other methods have spin only where it found one. Wavenumbers are with the slab held still, so by the reduced mass the stretch of a bond to one of its atoms is too low, by up to about half where that atom is much the lighter. Reactants and products are each at their lowest found, and apart, from runs that aren't among those timed here. Atoms count as bonded within 1.22 times the sum of their covalent radii plus 0.1 Å, and hollows of different stacking aren't told apart.", "search": "The learned potential PET-MAD began 32 scans, and refined the lowest, which it also tried at 24 other places. Another learned potential climbed from 32 copies of the lowest tops. DFT tried 3 of the lowest paths, and a lower one may exist. Moves between sites and conformers are taken to be faster than the step. One calculator jumped between all these structures, which is the likely cause of any warning on its trajectory's energy.", "known_errors": ["Against 15 barriers of small molecules on Ru, Rh, Ir and NiAl, derived from measurements (three are those of functionals that match molecular beams, one of them RPBE), the mean absolute error was 0.41 eV (46% of the mean size) in rev-vdW-DF2, 0.50 (55%) in r²SCAN+rVV10, 0.35 (39%) in optB88-vdW and 0.16 (18%) in RPBE. On average rev-vdW-DF2 put the 7 from the gas 0.56 eV (77%) too low, the 5 splittings on the surface 0.29 eV (31%) too low and the 3 recombinations 0.28 eV (22%) too high. In rev-vdW-DF2, 29 differences between them of over 0.2 eV (0.87 on average) were 58% off, and 86% had the right sign. So rev-vdW-DF2 missed our pass mark (0.2 eV and 25%, with differences under 50% off and 85% right in sign). RPBE met it. Trends between faces are barely tested. No measured case had a halogen, a precursor or a large ligand, or was on Mo or a silicide.", "In all 26 whole reactions that were checked against tabulated enthalpies (of metal halides, carbonyls and RuO₄), all four methods put the way from the gaseous precursor to the film too far uphill, by a mean 1.6 to 1.9 eV a molecule (47% to 57% of the mean size). Their spread doesn't show this error, and how it's shared among the steps is unknown.", "A random 162 steps were searched again on PET-MAD alone, about three times as hard and from another seed. In rev-vdW-DF2 its top was over 0.1 eV lower (about 14% of a typical barrier) in 24, and that much higher in 11. Only 10 of the lower ones were converged saddles that lead to the products, and those were at most 0.5 eV lower.", "As a test of the program alone, VASP made r²SCAN+rVV10 single points on the same structures for 1099 steps of smaller fragments without spin. Its barriers differed from our DFT code's by a mean 0.004 eV (0.6% of their mean size), and by at most 0.03."], "outcome": "The top is a saddle that was converged on DFT's forces, with a negative curvature along its mode. DFT relaxations from its two sides gave the structures before and after it. Those could stop at 0.05 eV/Å, so either may be a shelf and no true minimum.", "top_above_the_reactants_eV": {"rev-vdW-DF2": 1.1, "r²SCAN+rVV10": 1.22, "optB88-vdW": 1.14, "RPBE": 0.68, "range": "0.54 eV, 52% of their mean size (0.12 eV without RPBE)"}, "reaction_energy_eV": {"rev-vdW-DF2": 0.39, "r²SCAN+rVV10": 0.57, "optB88-vdW": 0.42, "RPBE": -0.39, "range": "0.96 eV, 217% of their mean size (0.18 eV without RPBE)", "signs": "differ, but only by RPBE's"}, "rates": {"about": "By transition-state theory, at kT/h over the highest in free energy of the top and the two sides, with no tunnelling, diffusion or count of equivalent paths. Where two fragments meet, a constant is per site, and is to be multiplied by both coverages. The adsorbate's atoms vibrate harmonically on a rigid slab, with imaginary modes and those under 50 cm⁻¹ raised to that, which understates the entropy of what is loosely bound.", "°C": [200, 300, 400], "forward": {"rev-vdW-DF2_zero_point_change_to_the_top_eV": 0.01, "rev-vdW-DF2_prefactor_over_the_top_at_300_°C_per_s": "1.5e+14", "log10_rate_constant_per_s": {"rev-vdW-DF2": [2.2, 4.4, 5.9], "r²SCAN+rVV10": [0.9, 3.3, 4.9], "optB88-vdW": [1.8, 4.0, 5.6], "RPBE": [6.7, 8.1, 9.0], "range": [5.8, 4.8, 4.1], "range_without_RPBE": [1.3, 1.1, 1.0]}}, "backward": {"rev-vdW-DF2_zero_point_change_to_the_top_eV": -0.01, "rev-vdW-DF2_prefactor_over_the_top_at_300_°C_per_s": "8.9e+11", "log10_rate_constant_per_s": {"rev-vdW-DF2": [4.5, 5.8, 6.7], "r²SCAN+rVV10": [5.0, 6.2, 7.1], "optB88-vdW": [4.3, 5.7, 6.6], "RPBE": [0.6, 2.6, 4.0], "range": [4.4, 3.6, 3.1], "range_without_RPBE": [0.7, 0.5, 0.5]}}}, "in_rev-vdW-DF2": {"apart": {"Al(CH3CH(CH2)CH3)(iPr-amd)*": "Al to 2 Al and 1 Cu; C to 1 Al; N to 1 Al (×2)", "Al(CH3CH(CH2)CH3)*": "Al to 3 Al and 2 Cu", "iPr-amd*": "N to 1 Al (×2)"}, "along_the_path": {"before": {"eV_against_the_top_on_the_structures_mesh": -0.03, "parting_Al1–N20_Å": 2.16, "bonded": "Al to 2 Al and 1 Cu; N to 1 Al (×2)"}, "top": {"eV_against_the_top_on_the_structures_mesh": 0.0, "parting_Al1–N20_Å": 2.57, "bonded": "Al to 2 Al and 1 Cu; N to 1 Al (×2)"}, "after": {"eV_against_the_top_on_the_structures_mesh": -0.42, "parting_Al1–N20_Å": 4.52, "bonded": "Al to 2 Al and 2 Cu; N to 1 Al (×2)"}}, "at_the_top": {"bonds_to_the_slab_Å": {"Al1–Cu(s)": [2.33], "Al1–Al(s)": [2.62, 3.08], "N20–Al(s)": [2.02], "N31–Al(s)": [1.99]}, "own_bonds_Å": {"Al1–C2": 1.99, "C2–C5": 1.55, "C5–C7": 1.53, "C5–C11": 1.53, "C15–C19": 1.51, "C19–N20": 1.37, "N20–C21": 1.51, "C21–C23": 1.53, "C21–C27": 1.53, "C19–N31": 1.33, "N31–C32": 1.5, "C32–C34": 1.53, "C32–C38": 1.53}, "bader_charge_e": -0.39, "bader_charges_e": {"Al1": 1.4, "C2": -0.66, "C5": 0.08, "C7": 0.01, "C11": 0.03, "C15": 0.02, "C19": 0.95, "N20": -1.38, "C21": 0.28, "C23": 0.02, "C27": 0.02, "N31": -1.34, "C32": 0.29, "C34": 0.01, "C38": 0.01}, "work_function_eV": {"clean": 4.1, "with_it": 3.21}, "d_band_centre_of_the_bonded_atoms_when_clean_eV": -3.42, "largest_move_of_a_slab_atom_Å": 0.46, "wavenumbers_cm-1": "63i 43 44 51 59 69 76 83 92 105 125 137 143 154 164 174 190 196 199 218 234 239 240 269 271 276 311 326 350 373 396 413 415 421 428 478 561 567 624 642 704 747 792 796 864 895 897 901 905 924 934 935 937 984 992 1001 1011 1031 1105 1110 1118 1121 1133 1148 1150 1157 1178 1289 1292 1302 1303 1308 1341 1343 1348 1351 1358 1361 1366 1370 1387 1413 1421 1428 1429 1431 1434 1436 1438 1442 1444 1446 1449 1451 1458 1463 1483 2741 2744 2844 2915 2919 2926 2928 2931 2938 2940 2967 2971 2976 2982 2989 2989 2995 2997 2999 3003 3004 3012 3020 3023 3074 3120", "structure_Å": "Al1 0.00 0.00 2.03; C2 0.64 -0.28 3.89; H3 0.35 0.51 4.60; H4 0.17 -1.22 4.25; C5 2.18 -0.44 3.88; H6 2.46 -1.11 3.04; C7 2.87 0.90 3.66; H8 2.65 1.59 4.50; H9 3.97 0.78 3.61; H10 2.54 1.39 2.73; C11 2.68 -1.11 5.16; H12 2.42 -0.50 6.04; H13 2.23 -2.11 5.30; H14 3.78 -1.23 5.15; C15 -2.94 0.70 4.29; H16 -3.97 1.04 4.48; H17 -2.82 -0.27 4.78; H18 -2.25 1.41 4.76; C19 -2.71 0.60 2.80; N20 -2.01 1.60 2.18; C21 -1.83 2.94 2.84; H22 -1.54 3.58 1.98; C23 -0.65 3.09 3.79; H24 -0.77 2.57 4.76; H25 0.28 2.72 3.32; H26 -0.50 4.16 4.00; C27 -3.13 3.58 3.35; H28 -3.40 3.27 4.37; H29 -3.00 4.67 3.35; H30 -3.97 3.34 2.68; N31 -3.16 -0.46 2.13; C32 -3.71 -1.66 2.83; H33 -4.03 -2.31 1.98; C34 -2.65 -2.51 3.55; H35 -1.79 -2.68 2.88; H36 -3.09 -3.49 3.80; H37 -2.28 -2.07 4.48; C38 -5.00 -1.44 3.63; H39 -5.65 -0.72 3.12; H40 -4.83 -1.09 4.66; H41 -5.54 -2.39 3.69; Cu(s) 0.60 0.70 -0.11; Al(s) -0.23 -1.84 0.18; Al(s) -1.57 1.95 0.24; Al(s) -3.55 -0.68 0.19"}}, "notes": ["Whatever has over nine atoms other than H is in a wider cell than the rest. Each energy is taken against its own cell's clean slab."], "run_times": ["a search for a fragment's poses with the learned potential PET-MAD (179 atoms): 3,158 s on 16 vCPUs (Intel Xeon).", "a search for a step's saddles with the learned potential PET-MAD (179 atoms): 4,394 s on 16 vCPUs (AMD EPYC).", "rev-vdW-DF2 search for a saddle and its ends in our DFT code, with the learned potential PET-MAD choosing the steps, 2 runs (179 atoms): 2,154 to 2,813 s each on 16 vCPUs (Intel Xeon).", "rev-vdW-DF2 relaxation of a slab in our DFT code (138 atoms): 83 s on 16 vCPUs (AMD EPYC).", "rev-vdW-DF2 single point on a slab in our DFT code, with a search for lower electronic states, 3 runs (138 to 179 atoms): 58 to 892 s each on 16 vCPUs (AMD EPYC, Intel Xeon).", "r²SCAN+rVV10 single point on a slab in our DFT code, with a search for lower electronic states, 2 runs (138 to 179 atoms): 311 to 391 s each on 16 vCPUs (AMD EPYC).", "optB88-vdW single point on a slab in our DFT code, with a search for lower electronic states, 2 runs (138 to 179 atoms): 111 to 238 s each on 16 vCPUs (AMD EPYC, Intel Xeon).", "RPBE single point on a slab in our DFT code, with a search for lower electronic states, 2 runs (138 to 179 atoms): 164 to 166 s each on 16 vCPUs (Intel Xeon).", "searches for saddles and their ends with a learned potential, and not DFT (179 atoms): 29 s on one shared H100.", "rev-vdW-DF2 force constants of an adsorbate by finite differences in our DFT code, 7 runs (179 atoms): 914 to 3,770 s each on 16 vCPUs (AMD EPYC, Intel Xeon)."]}